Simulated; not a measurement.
{"formula": "Li4BaN2", "space_group": "I4_1/amd", "property": "orbital make-up of the electronic states", "method": {"name": "r²SCAN, with Löwdin's projections of the states", "program": "our DFT code", "known_error": "In our tests on 61 crystals, our DFT code and VASP agreed within 0.05 eV on a centre and 1 point on a share nine times in ten, but another choice of orbitals often changes a share by 10 to 60% of itself, and typically moves a centre by 0.1 eV, or by 0.3 for an early metal's d and 0.7 for a metal's p."}, "notes": ["Our DFT code projects the states on free atoms' orbitals, made orthogonal by Löwdin's method, and our own script averages over energy, so counts and shares are approximate.", "A shell's centre is the mean energy of the middle 80% of its filled states, over all its element's atoms, and its marks are the means around their 10% and 90% points. Its count includes its share of the bonds, so a formally empty shell has one too.", "What a shell has below the lowest energy that is counted, as in the 2s bands of N, O and F, is left out, so its count can be short.", "Energies are from the valence-band top, and states are counted down to −12 eV, or −17 for Ba 5p. A shell may have gaps between its marks, so its centre is a mean and needn't be a level. Weight in a distant band can pull a mark far out, and the centre too.", "The shares of the highest filled and the lowest empty state are means over any states that are degenerate with them. Those within 0.3 eV can differ, since a flatter band nearby can outweigh that state.", "The empty d shell of Ba is projected on for the shares, and not for the counts.", "The d shell of Ba is wide enough to take in part of the neighbours' states, so its weight in the filled states can be too high.", "These states are calculated without spin–orbit coupling, which would split Ba 5p."], "caution": "Some of these results are doubtful; see the notes after them.", "structure": {"origin_choice": 2, "cell": {"a": 3.836, "c": 28.163}, "sites": [["Li", "8e", 0, 0.25, 0.2988], ["Li", "8e", 0, 0.25, 0.7709], ["Ba", "4a", 0, 0.75, 0.125], ["N", "8e", 0, 0.25, 0.0536]], "relaxed_in": "r²SCAN", "starting_structure": "a calculated one, made by putting other elements into a structure from the Materials Project or the Crystallography Open Database and relaxing it with the learned potential PET-OMat"}, "values": {"filled_shells": {"Ba 5p": {"electrons_per_atom": 5.9, "centre_eV": -12.32, "lower_mark_eV": -13.4, "upper_mark_eV": -11.0}, "N 2p": {"electrons_per_atom": 4.8, "centre_eV": -0.88, "lower_mark_eV": -1.7, "upper_mark_eV": -0.2}}, "shares_within_0.3_eV_of_the_valence_band_top_percent": {"N 2p": 85, "Ba 5d": 7, "the rest": 7}, "shares_within_0.3_eV_of_the_conduction_band_bottom_percent": {"Ba 5d": 16, "N 2p": 6, "the rest": 78}, "shares_of_the_highest_filled_state_percent": {"N 2p": 88, "Ba 5d": 2, "the rest": 10}, "shares_of_the_lowest_empty_state_percent": {"Ba 5d": 14, "N 2p": 1, "the rest": 85}}, "ground_state": {"method": "r²SCAN", "program": "our DFT code", "energy_above_hull_meV_per_atom": 0, "magnetic_order": "none"}, "notes_on_the_results": {"notes": ["The highest energy at which Ba 5p holds most of the states is −11.89 eV, with no empty range between that and the next filled states.", "The rest of the states lies in shells that aren't named, such as most elements' outer s, or in no orbital, as between the atoms. At the conduction-band bottom it is so large that the named shells are a poor description. Most metals' empty p shells aren't projected on, so their neighbours' counts and shares take in part of that weight.", "The remaining notes are on the crystal's structure and ground state.", "At its size, the gap in r²SCAN is typically 20 to 40% too narrow, by our tests, and can be under half the real one."]}, "run_times": {"this_property": ["Our DFT code, r²SCAN single point with density of states, 2 runs (14 atoms, 7×7×7 k-mesh, 15×15×15 k-mesh for the density of states): 14 s each on 16 vCPUs (AMD EPYC).", "Of these, the runs added for the analysis of the shells (methods run: r²SCAN) used 3.7 vCPU-minutes.", "Of these, the runs added for the analysis of the band edges (methods run: r²SCAN) used 3.7 vCPU-minutes.", "A calculation may also rest on runs that weren't added for it."]}}